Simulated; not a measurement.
{"formula": "CaMnSi", "space_group": "P4/nmm", "property": "surface energy and band edges", "of": {"face": "(0 0 1)", "termination": "Ca, with Si at 0.87 Å beneath it as cut"}, "method": {"name": "r²SCAN on a slab, with HSE06 for the band edges that are marked so", "program": "dft", "known_error": "Magnets with a gap are untested, and on ten faces of other crystals ionisation energies were on average 0.8 eV too low in r²SCAN and 0.4 eV off in HSE06, and up to 1.7 and 1.1 too low."}, "notes": ["The slab was started in the crystal's magnetic order, and no other was tried at the face.", "The moments are sizes, for each element's outermost atoms, however deep those lie. Each is within a sphere whose radius is about 0.4 of its atom's shortest bond, so a change in that bond at the face changes the value by that alone.", "The cut breaks 22.7 Ca–Ca (3.79 Å) and 11.4 Ca–Si (3.24 Å) bonds per nm², for the two new faces together.", "The slab's atoms weren't shaken in DFT, so any distortion that orders the orbitals at the face may have been missed. In our tests with a U on six faces whose ions have a choice of orbitals, shaking lowered two surface energies, by 12 and 23%.", "The slab is bare and stoichiometric. A learned potential (PET-OMat) chose its cut and starting positions, from which r²SCAN relaxed it, with its middle held. A reconstruction may have been missed.", "The remaining notes are on the crystal's structure and ground state.", "r²SCAN can choose the wrong magnetic order, or give one to a crystal that really has none."], "caution": "Some of these results are doubtful; see the notes after them.", "structure": {"origin_choice": 2, "cell": {"a": 4.197, "c": 7.06}, "sites": [["Ca", "2c", 0.25, 0.25, 0.3326], ["Mn", "2a", 0.75, 0.25, 0], ["Si", "2c", 0.25, 0.25, 0.7908]], "relaxed_in": "r²SCAN", "starting_structure": "a measured one from the Crystallography Open Database", "slab": {"atoms": 24, "thickness_A": 28.2, "surface_cell": {"a": 4.2, "b": 4.2, "gamma": 90.0}}}, "values": {"surface_energy_J_per_m2": 0.51, "ionisation_energy_eV": 2.27, "electron_affinity_eV": 2.16, "ionisation_energy_hse06_eV": 2.32, "electron_affinity_hse06_eV": 1.88, "gap_at_face_eV": 0.11, "tensile_surface_stress_averaged_over_directions_N_per_m": 1.0, "outer_atoms_move_out_from_slab_middle_A": {"Ca": -0.03}, "moment_within_spheres_of_topmost_atoms_μB": {"Mn": 3.73}, "their_moment_within_spheres_in_the_crystal_μB": {"Mn": 3.75}}, "ground_state": {"method": "r²SCAN", "program": "dft", "energy_above_hull_meV_per_atom": 0, "magnetic_order": "antiferromagnetic"}, "notes_on_the_results": {"notes": ["HSE06 was run on a mesh that is coarse for a slab with no gap, so its band edges are less sure.", "The remaining notes are on the crystal's structure and ground state.", "Calculated moments can open a gap as narrow as this crystal's in one that is really a metal, as r²SCAN's do in TaSe₂, though a real gap may also be wider."]}, "run_times": {"this_property": ["The learned potential PET-OMat, first guess at the structure, which DFT may not use (12 atoms): 8 s on 4 vCPUs (Intel Xeon).", "The learned potential PET-OMat, screening and relaxations of candidate slabs (at most 96 atoms, 12 faces): 1.8 min on 16 vCPUs (Intel Xeon).", "r²SCAN relaxation in a fixed cell, 3 runs (spin-polarised, cell with vacuum): from 11 s (12 atoms, 81 k-points, 2 steps) to 30 s (24 atoms, 81 k-points, 2 steps) on 16 vCPUs (AMD EPYC), summing to 60 s.", "r²SCAN single point, 3 runs (spin-polarised): from 14 s (12 atoms, 845 k-points) to 58 s (24 atoms, 169 k-points, cell with vacuum) on 16 vCPUs (AMD EPYC), summing to 95 s.", "r²SCAN single point (12 atoms, 25 k-points, spin-polarised, cell with vacuum): 17 s on 4 vCPUs (AMD EPYC).", "r²SCAN single point with band energies (24 atoms, 169 k-points, bands at 39 k-points, spin-polarised, cell with vacuum): 75 s on 16 vCPUs (AMD EPYC).", "r²SCAN single point with band energies, 2 runs (12 atoms, bands at 1 k-point, spin-polarised): 8 s (36 k-points) and 10 s (98 k-points) on 4 vCPUs (AMD EPYC).", "HSE06 single point with band energies, 9 runs (12 atoms, 36 k-points, spin-polarised): from 33 s (bands at 3 k-points) to 53 s (bands at 6 k-points) on 16 vCPUs (AMD EPYC), summing to 6.3 min.", "HSE06 single point, 2 runs (12 atoms, spin-polarised): 57 s (36 k-points) and 12 min (25 k-points, cell with vacuum) on 16 vCPUs (AMD EPYC).", "Together these used 6.6 vCPU-hours."]}}